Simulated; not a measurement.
{"property": "hyperfine couplings of a paramagnetic defect, as ESR and ENDOR would see them", "host": "wurtzite AlN", "formula": "AlN", "defect": "Tc on a site of Al", "symbol": "Tc_Al", "charge": -1, "spin_S": "5/2", "method": "Every coupling is calculated by DFT, and not measured, in the plane-wave PAW program VASP 6.6.1 (a patched build), with the tensors as in Szász, Hornos, Marsman and Gali (Phys. Rev. B 88, 075202). Each is under its method's name: the screened hybrid HSE06; DD-PBE0, an unscreened hybrid with a share of 1/ε∞ = 0.236 of exact exchange (with ε∞ from r²SCAN in our DFT code); the meta-GGA r²SCAN; or the GGA PBEsol. With less exact exchange a trapped carrier tends to spread further. The cell has 160 sites, on r²SCAN's lattice from our DFT code, with the Γ point alone, a cutoff of 400 eV and the PAW files Al_GW, N and Tc_sv_GW. The starting structure and the spin came from an earlier search over sites, shapes and spins, in r²SCAN and HSE06 in our DFT code. HSE06 relaxed it at that spin, aiming at forces under 0.05 eV/Å. Each method was then made self-consistent at that one structure and spin, from HSE06's orbitals. To show the one k-point's error, which is probably smaller in the hybrids, PBEsol was also run on a 2×2×2 Monkhorst–Pack mesh. The contact term includes VASP's perturbative term for the core's polarisation at N and Tc, which VASP finds with a GGA's potential in every method. It leaves out the frozen core's polarisation at Al. No zero-field splitting is given, since this method can't give one for spins on heavier atoms or on separate anions. The calculation is scalar-relativistic, with no spin–orbit coupling, and so has no g shift and no orbital term. It has no vibrations either. Nuclear spins, moments and abundances are from EasySpin's table, after Stone (IAEA INDC(NDS)-0658 and 0650).", "lab_check": "For transition-metal guests' own nuclei, the method missed its check against 28 measured couplings: HSE06's median error in a coupling's size was 39%, with 8 within 30%. DD-PBE0's was 39%, r²SCAN's 51% and PBEsol's 48%. Even the 16 d³ and d⁵ ions of V to Fe, which have little orbital moment, were all too small in size in HSE06, by 30 to 57%. The 5 d⁷ and d⁸ ions of Co, Ni and Cu, whose orbital term is left out, were all too large, by 15 to 216%. For nuclei other than transition-metal guests' own, the method passed its check against 73 measured couplings of 45 centres: HSE06's median error in a coupling's size was 7%, with 65 within 30%. DD-PBE0's was 7%, r²SCAN's 10% and PBEsol's 19%. HSE06's median error in 16 measured quadrupole couplings' sizes was 8%, and 58 of 71 centres had the point group of their source's model. Signs weren't checked, and many of the measured values were read from abstracts or from others' tables. Another 8 measured centres have no finished calculation.", "known_error": "In tests in HSE06 on a few centres, the largest coupling of the atom with the most spin changed by up to 7% in a cell twice as large (5 centres, in SiC, AlN, Si₃N₄ and HfO₂), by up to 3% with a higher cutoff and finer grids (9 centres), and by under 1% when relaxed further (10). In the first two of those tests, weaker couplings changed by up to 11% and 6%. All of those were at the Γ point. For five more centres in smaller cells of InGaZnO₄, In₂O₃ and ZnO, three of them at a mean-value point, the higher cutoff and finer grids changed none by over 4%. In narrower gaps the spin reaches further, and the errors are larger: for Se⁺ in Si, in PBEsol, 512 sites on a mesh changed the nearest Si's coupling by about 20%, and a weaker one by over a factor of two. Each PAW file was tested on a few small radicals or free ions, against all-electron X2C in PySCF in the same functional, with the coupling's operator by our own code. Each isotope below has VASP's error in a for the worst test with s-like spin, and for the worst with pure p or d spin, whose a comes from polarisation alone, where there was such a test. Those errors are percentages of the all-electron HSE06 value, and a positive one lies on the side away from zero. With p or d spin, much of r²SCAN's and PBEsol's difference from HSE06 in a is this error in the core's treatment, so b and the atoms' spins compare the functionals more fairly. The field gradients weren't tested in that way. Quadrupole couplings of B, Zn, Ga, Ge and In may be somewhat off. Searching 47 defects again, with three times the random moves, found a state that was over 0.1 eV lower at 5 of their 154 stable charges (3%), all in oxides.", "definitions": "Couplings are for H = S·A·I, with the state's whole spin S, and include the sign of the isotope's magnetic moment. The isotropic part a is the contact term. The axial part b is half of the dipolar principal value of largest size, so an axial tensor has a + 2b along its axis and a − b across it. At g = 2, 28.0 MHz splits a line by 1 mT. Vzz is the electric field gradient's principal value of largest size, and η is |Vxx − Vyy|/|Vzz|. In the methods other than HSE06, b and Vzz are from the principal values whose axes lie nearest to HSE06's. An atom's spin is the net spin, in electrons, of all the space that is nearer to it than to any other atom, so a vacancy's is shared among its neighbours. The parts by angular momentum are those within its PAW sphere, which misses much of a diffuse orbital and can take in some of a neighbour's. Places are in Å from the defect's middle. They and the axes are in the Cartesian frame of the primitive cell below. A small v is a vacancy.", "notes": ["Spin lies in the d shell of Tc. Except in high-spin d⁵ and octahedral d³, the missing orbital term can change its couplings by up to a factor of three, or even their sign.", "The quadrupole coupling of Al may be somewhat too small, through its PAW file."], "structure_in_HSE06": {"in_words": "One Tc lies on a 4-fold site of Al, with 4 N at 2.14 to 2.15 Å.", "atoms_as_element_x_y_z_spin": ["Tc 0.00 0.00 0.00 3.78", "N 0.00 0.00 2.14 0.17", "N 1.74 1.01 -0.75 0.18", "N -1.74 1.01 -0.74 0.18", "N 0.00 -2.01 -0.75 0.18"]}, "spin_on_all_atoms_by_element": {"HSE06": {"Al": 0.33, "N": 0.89, "Tc": 3.78}, "DD-PBE0": {"Al": 0.33, "N": 0.9, "Tc": 3.77}, "r²SCAN": {"Al": 0.34, "N": 0.97, "Tc": 3.69}, "PBEsol": {"Al": 0.44, "N": 1.08, "Tc": 3.48}, "PBEsol on the mesh": {"Al": 0.44, "N": 1.08, "Tc": 3.49}}, "isotopes": {"⁹⁹Tc": {"I": "9/2", "γ/2π_MHz/T": 9.629, "Q_barn": -0.129, "natural_abundance_percent": 0.0, "tests_on_radicals": {"with pure d spin": {"all_electron_a_in_HSE06_MHz": -621, "VASP's_error_percent": {"HSE06": 1, "r²SCAN": 2, "PBEsol": 0}}}}, "²⁷Al": {"I": "5/2", "γ/2π_MHz/T": 11.103, "Q_barn": 0.1466, "natural_abundance_percent": 100.0, "tests_on_radicals": {"with s-like spin": {"all_electron_a_in_HSE06_MHz": 640, "VASP's_error_percent": {"HSE06": -1, "r²SCAN": -5, "PBEsol": 0}}, "with pure p spin": {"all_electron_a_in_HSE06_MHz": -118, "VASP's_error_percent": {"HSE06": 4, "r²SCAN": 11, "PBEsol": -4}}, "VASP's_error_in_b_in_HSE06_percent": 0}}, "¹⁴N": {"I": "1", "γ/2π_MHz/T": 3.078, "Q_barn": 0.02044, "natural_abundance_percent": 99.632, "tests_on_radicals": {"with s-like spin": {"all_electron_a_in_HSE06_MHz": 127, "VASP's_error_percent": {"HSE06": 2, "r²SCAN": 13, "PBEsol": 5}}, "with pure p spin": {"all_electron_a_in_HSE06_MHz": 26.2, "VASP's_error_percent": {"HSE06": 6, "r²SCAN": 67, "PBEsol": 22}}, "VASP's_error_in_b_in_HSE06_percent": 3}}}, "about_the_shells": "No symmetry was imposed on the runs. The approximate point group has those of the crystal's operations that keep the nearby atoms within 0.07 Å (0.2 Å in a flexible network, if its bonds match), and the main spins and their couplings within 15%, in HSE06 or on a mesh if one was run. Spins and tensors are averaged over it, since the supercell and its k-point often have less symmetry than the defect. Where they split like nuclei by more than that, the group found is too low. A shell is the nuclei of one element that lie about as far from the defect's middle and whose principal values match within about 5% of the largest, by symmetry or by chance. Its values are their mean, and its place, neighbours and axis are those of one of them. Only the defect's own atoms, those with the most spin and the most strongly coupled are given, and none that lies nearly as close to the defect's image in the next cell. The values are for one frozen structure, whose spin can be gathered on fewer atoms than ESR finds. A real centre that hops or tunnels between like distortions shows their average, and one on another of the host's sites may differ.", "approximate_point_group": "C3v", "shells": [{"nucleus": "⁹⁹Tc", "count": 1, "role": "the defect's own and the one with the most spin in HSE06", "place_Å": "0.00 0.00 0.00", "neighbours": "4 N at 2.14 to 2.15 Å", "spin_on_each_atom": {"HSE06": 3.782, "DD-PBE0": 3.772, "r²SCAN": 3.695, "PBEsol": 3.482, "PBEsol on the mesh": 3.486}, "spin_in_its_sphere_in_HSE06": {"s": 0.016, "p": 0.063, "d": 3.163, "f": 0.001}, "isotropic_a_MHz": {"HSE06": -250, "DD-PBE0": -259, "r²SCAN": -252, "PBEsol": -153, "PBEsol on the mesh": -152}, "core's_part_of_a_in_HSE06_MHz": -62.6, "axial_b_MHz": {"HSE06": 0.36, "DD-PBE0": 0.36, "r²SCAN": 0.23, "PBEsol": -0.03, "PBEsol on the mesh": 0.0}, "principal_values_in_HSE06_MHz": [-251, -251, -250], "quadrupole_coupling_eQVzz/h_MHz": {"HSE06": 1.96, "DD-PBE0": 1.95, "r²SCAN": 0.6, "PBEsol": 0.65, "PBEsol on the mesh": 0.91}, "η_in_HSE06": 0.0}, {"nucleus": "²⁷Al", "count": 3, "place_Å": "0.00 -1.81 -2.58", "from_the_nearest_atom_with_the_most_spin_Å": 3.15, "neighbours": "4 N at 1.84 to 1.90 Å", "spin_on_each_atom": {"HSE06": 0.014, "DD-PBE0": 0.014, "r²SCAN": 0.014, "PBEsol": 0.019, "PBEsol on the mesh": 0.019}, "spin_in_its_sphere_in_HSE06": {"s": 0.002, "p": 0.002, "d": 0.004}, "isotropic_a_MHz": {"HSE06": 3.77, "DD-PBE0": 3.85, "r²SCAN": 3.96, "PBEsol": 4.88, "PBEsol on the mesh": 4.87}, "axial_b_MHz": {"HSE06": 0.55, "DD-PBE0": 0.55, "r²SCAN": 0.54, "PBEsol": 0.56, "PBEsol on the mesh": 0.56}, "principal_values_in_HSE06_MHz": [4.87, 3.5, 2.93], "axis_of_b_in_HSE06": "0.00 0.33 0.94", "quadrupole_coupling_eQVzz/h_MHz": {"HSE06": -2.66, "DD-PBE0": -2.66, "r²SCAN": -2.54, "PBEsol": -2.51, "PBEsol on the mesh": -2.54}, "η_in_HSE06": 0.63}, {"nucleus": "²⁷Al", "count": 6, "place_Å": "-3.12 0.01 -0.06", "from_the_nearest_atom_with_the_most_spin_Å": 3.12, "neighbours": "4 N at 1.84 to 1.91 Å", "spin_on_each_atom": {"HSE06": 0.031, "DD-PBE0": 0.031, "r²SCAN": 0.031, "PBEsol": 0.039, "PBEsol on the mesh": 0.039}, "spin_in_its_sphere_in_HSE06": {"s": 0.002, "p": 0.004, "d": 0.006}, "isotropic_a_MHz": {"HSE06": 3.32, "DD-PBE0": 3.4, "r²SCAN": 3.63, "PBEsol": 4.82, "PBEsol on the mesh": 4.79}, "axial_b_MHz": {"HSE06": 0.47, "DD-PBE0": 0.47, "r²SCAN": 0.45, "PBEsol": 0.47, "PBEsol on the mesh": 0.48}, "principal_values_in_HSE06_MHz": [4.27, 3.18, 2.52], "axis_of_b_in_HSE06": "0.99 0.14 -0.09", "quadrupole_coupling_eQVzz/h_MHz": {"HSE06": -4.36, "DD-PBE0": -4.36, "r²SCAN": -4.19, "PBEsol": -4.05, "PBEsol on the mesh": -4.03}, "η_in_HSE06": 0.43}, {"nucleus": "²⁷Al", "count": 1, "place_Å": "0.00 0.01 -5.05", "from_the_nearest_atom_with_the_most_spin_Å": 5.05, "neighbours": "4 N at 1.89 Å", "spin_on_each_atom": {"HSE06": 0.005, "DD-PBE0": 0.005, "r²SCAN": 0.006, "PBEsol": 0.006, "PBEsol on the mesh": 0.007}, "spin_in_its_sphere_in_HSE06": {"s": 0.002, "p": 0.002}, "isotropic_a_MHz": {"HSE06": 3.14, "DD-PBE0": 3.18, "r²SCAN": 3.5, "PBEsol": 4.14, "PBEsol on the mesh": 4.04}, "axial_b_MHz": {"HSE06": 0.34, "DD-PBE0": 0.34, "r²SCAN": 0.35, "PBEsol": 0.37, "PBEsol on the mesh": 0.38}, "principal_values_in_HSE06_MHz": [3.82, 2.8, 2.8], "axis_of_b_in_HSE06": "0.00 0.00 1.00", "quadrupole_coupling_eQVzz/h_MHz": {"HSE06": 0.75, "DD-PBE0": 0.75, "r²SCAN": 0.79, "PBEsol": 0.72, "PBEsol on the mesh": 0.67}, "η_in_HSE06": 0.0}, {"nucleus": "²⁷Al", "count": 3, "place_Å": "0.00 -1.81 2.48", "from_the_nearest_atom_with_the_most_spin_Å": 3.07, "neighbours": "4 N at 1.85 to 1.90 Å", "spin_on_each_atom": {"HSE06": 0.022, "DD-PBE0": 0.022, "r²SCAN": 0.021, "PBEsol": 0.028, "PBEsol on the mesh": 0.028}, "spin_in_its_sphere_in_HSE06": {"s": 0.001, "p": 0.003, "d": 0.005}, "isotropic_a_MHz": {"HSE06": 2.38, "DD-PBE0": 2.44, "r²SCAN": 2.65, "PBEsol": 3.32, "PBEsol on the mesh": 3.34}, "axial_b_MHz": {"HSE06": 0.45, "DD-PBE0": 0.45, "r²SCAN": 0.43, "PBEsol": 0.43, "PBEsol on the mesh": 0.43}, "principal_values_in_HSE06_MHz": [3.27, 2.25, 1.61], "axis_of_b_in_HSE06": "0.00 0.77 -0.64", "quadrupole_coupling_eQVzz/h_MHz": {"HSE06": -3.85, "DD-PBE0": -3.85, "r²SCAN": -3.7, "PBEsol": -3.63, "PBEsol on the mesh": -3.61}, "η_in_HSE06": 0.51}, {"nucleus": "¹⁴N", "count": 1, "place_Å": "0.00 0.00 -3.16", "from_the_nearest_atom_with_the_most_spin_Å": 3.16, "neighbours": "4 Al at 1.89 to 1.90 Å", "spin_on_each_atom": {"HSE06": 0.032, "DD-PBE0": 0.033, "r²SCAN": 0.033, "PBEsol": 0.037, "PBEsol on the mesh": 0.037}, "spin_in_its_sphere_in_HSE06": {"s": 0.004, "p": 0.015}, "isotropic_a_MHz": {"HSE06": 2.3, "DD-PBE0": 2.32, "r²SCAN": 2.55, "PBEsol": 2.72, "PBEsol on the mesh": 2.73}, "core's_part_of_a_in_HSE06_MHz": -0.19, "axial_b_MHz": {"HSE06": 0.36, "DD-PBE0": 0.36, "r²SCAN": 0.37, "PBEsol": 0.37, "PBEsol on the mesh": 0.37}, "principal_values_in_HSE06_MHz": [3.01, 1.94, 1.94], "axis_of_b_in_HSE06": "0.00 0.00 1.00", "quadrupole_coupling_eQVzz/h_MHz": {"HSE06": -0.05, "DD-PBE0": -0.05, "r²SCAN": -0.04, "PBEsol": -0.04, "PBEsol on the mesh": -0.07}}, {"nucleus": "¹⁴N", "count": 3, "place_Å": "0.00 -2.01 -0.75", "from_the_nearest_atom_with_the_most_spin_Å": 2.15, "neighbours": "3 Al at 1.83 to 1.84 Å and 1 Tc at 2.15 Å", "spin_on_each_atom": {"HSE06": 0.177, "DD-PBE0": 0.179, "r²SCAN": 0.194, "PBEsol": 0.211, "PBEsol on the mesh": 0.21}, "spin_in_its_sphere_in_HSE06": {"s": 0.004, "p": 0.073}, "isotropic_a_MHz": {"HSE06": 2.03, "DD-PBE0": 2.02, "r²SCAN": 3.66, "PBEsol": 1.62, "PBEsol on the mesh": 1.65}, "core's_part_of_a_in_HSE06_MHz": -1.2, "axial_b_MHz": {"HSE06": -0.11, "DD-PBE0": -0.11, "r²SCAN": -0.16, "PBEsol": -0.15, "PBEsol on the mesh": -0.15}, "principal_values_in_HSE06_MHz": [2.24, 2.03, 1.81], "quadrupole_coupling_eQVzz/h_MHz": {"HSE06": 0.3, "DD-PBE0": 0.3, "r²SCAN": 0.33, "PBEsol": 0.45, "PBEsol on the mesh": 0.45}, "η_in_HSE06": 0.59}, {"nucleus": "¹⁴N", "count": 1, "place_Å": "0.00 0.00 2.14", "from_the_nearest_atom_with_the_most_spin_Å": 2.14, "neighbours": "3 Al at 1.84 to 1.85 Å and 1 Tc at 2.14 Å", "spin_on_each_atom": {"HSE06": 0.168, "DD-PBE0": 0.169, "r²SCAN": 0.179, "PBEsol": 0.196, "PBEsol on the mesh": 0.197}, "spin_in_its_sphere_in_HSE06": {"s": 0.003, "p": 0.058}, "isotropic_a_MHz": {"HSE06": 1.42, "DD-PBE0": 1.41, "r²SCAN": 2.8, "PBEsol": 0.96, "PBEsol on the mesh": 1.06}, "core's_part_of_a_in_HSE06_MHz": -0.98, "axial_b_MHz": {"HSE06": -0.07, "DD-PBE0": -0.06, "r²SCAN": -0.01, "PBEsol": 0.0, "PBEsol on the mesh": 0.0}, "principal_values_in_HSE06_MHz": [1.49, 1.49, 1.29], "axis_of_b_in_HSE06": "0.00 0.00 1.00", "quadrupole_coupling_eQVzz/h_MHz": {"HSE06": 0.35, "DD-PBE0": 0.34, "r²SCAN": 0.38, "PBEsol": 0.49, "PBEsol on the mesh": 0.47}, "η_in_HSE06": 0.0}], "agreement_between_methods": {"about": "Each is against HSE06. The overlap is 1 − Σ|s − s′|/Σ(|s| + |s′|) over all atoms, and is 1 where their spins are the same. The counts and the mean are over the shells above that have a principal value of 5 MHz or more in HSE06, and the mean is of the changes' sizes, in the principal value whose axis lies nearest to that of HSE06's largest. DD-PBE0 has nearly HSE06's share of exact exchange in this host, so their agreement is little test.", "DD-PBE0": {"overlap_of_the_atoms'_spins": 1.0, "shells_with_the_same_sign_of_a": "1 of 1", "mean_change_in_the_largest_principal_value_percent": 3}, "r²SCAN": {"overlap_of_the_atoms'_spins": 0.98, "shells_with_the_same_sign_of_a": "1 of 1", "mean_change_in_the_largest_principal_value_percent": 0}, "PBEsol": {"overlap_of_the_atoms'_spins": 0.94, "shells_with_the_same_sign_of_a": "1 of 1", "mean_change_in_the_largest_principal_value_percent": 39}}, "host_crystal": {"space_group": "P6_3mc", "primitive_cell_Å": ["3.1071 0.0000 0.0000", "-1.5536 2.6908 0.0000", "0.0000 0.0000 4.9789"], "supercell_matrix": [[-4, 0, 0], [1, -2, 2], [2, 5, 0]], "nearest_image_Å": 12.4}, "run_times": ["a rough start in PBEsol or PBEsol+U, an HSE06 relaxation, and the couplings in HSE06 and then in the three other methods, and in PBEsol on a mesh, in VASP (160 atoms): 3,290 s on 16 vCPUs (AMD EPYC)."]}